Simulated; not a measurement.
{"series": "Ni adatoms on faces of Al", "what_changes": "the face", "about": "These values are gathered from the members' own records, and the series may have further members that aren't given here. A pair of members is compared in the methods that have both. The methods disagree on it if two put it in opposite orders, each by more than any stated margin, and it's otherwise too close to tell if one is within that margin. Signs are counted likewise. A percentage is null where the mean size is within the margin. Agreement between methods doesn't show that they're right.", "quantities": [{"quantity": "barrier for hopping, in the easiest direction, in eV", "methods_and_checks": ["Plane-wave PAW in the DFT code. Sites and paths were searched on a learned potential that was corrected to each member's first method, and were converged in every semilocal one, while any hybrid's values are single points. A barrier for hopping is the highest saddle on the lowest route that was found from the adatom's lowest site to a copy of it, less that site's energy. On flat faces, mostly of metals, r²SCAN+rVV10's barriers have a median error of 26% against 87 measurements, which misses our mark of 20%."], "members": [{"member": "Al(100)", "note": "Its own record lists a doubt, and the adatom is only metastable on the surface.", "r²SCAN+rVV10": 0.385, "PBEsol": 0.389, "RPBE": 0.36}, {"member": "Al(110)", "note": "Its own record lists a doubt, and the adatom is only metastable on the surface. A rearranged structure has an adsorption energy of -5.51 eV in r²SCAN+rVV10.", "r²SCAN+rVV10": 0.695, "PBEsol": 0.641, "RPBE": 0.62}, {"member": "Al(111)", "r²SCAN+rVV10": 0.063, "PBEsol": 0.1, "RPBE": 0.066}], "agreement": {"margin": 0.02, "all methods": {"on_each_member's_sign": {"agree": 3, "disagree": 0}, "on_each_pair's_order": {"agree": 3, "disagree": 0}}, "PBEsol against r²SCAN+rVV10": {"on_each_member's_sign": {"agree": 3, "disagree": 0}, "on_each_pair's_order": {"agree": 3, "disagree": 0}, "mean_difference": -0.00433, "mean_absolute_difference_as_percent_of_the_mean_size": 8.3, "mean_absolute_difference_in_changes_between_members_as_percent_of_their_mean_size": 14.4}, "RPBE against r²SCAN+rVV10": {"on_each_member's_sign": {"agree": 3, "disagree": 0}, "on_each_pair's_order": {"agree": 3, "disagree": 0}, "mean_difference": -0.0323, "mean_absolute_difference_as_percent_of_the_mean_size": 9.0, "mean_absolute_difference_in_changes_between_members_as_percent_of_their_mean_size": 12.3}}}, {"quantity": "adsorption energy, in eV", "methods_and_checks": ["Plane-wave PAW in the DFT code. Sites and paths were searched on a learned potential that was corrected to each member's first method, and were converged in every semilocal one, while any hybrid's values are single points. An adsorption energy is from the clean slab and the free atom, and is negative where the atom binds. Against 26 measured adsorption energies of metal atoms, nearly all on metals, r²SCAN+rVV10's median error is 26% (0.53 eV; always guessing the measured median gives 15%), and it binds too strongly in 21. That misses our mark of 10%."], "members": [{"member": "Al(100)", "note": "Its own record lists a doubt, and the adatom is only metastable on the surface.", "r²SCAN+rVV10": -5.285, "PBEsol": -6.091, "RPBE": -4.84}, {"member": "Al(110)", "note": "Its own record lists a doubt, and the adatom is only metastable on the surface. A rearranged structure has an adsorption energy of -5.51 eV in r²SCAN+rVV10.", "r²SCAN+rVV10": -5.167, "PBEsol": -5.904, "RPBE": -4.732}, {"member": "Al(111)", "r²SCAN+rVV10": -3.861, "PBEsol": -4.683, "RPBE": -3.658}], "agreement": {"margin": 0.02, "all methods": {"on_each_member's_sign": {"agree": 3, "disagree": 0}, "on_each_pair's_order": {"agree": 3, "disagree": 0}}, "PBEsol against r²SCAN+rVV10": {"on_each_member's_sign": {"agree": 3, "disagree": 0}, "on_each_pair's_order": {"agree": 3, "disagree": 0}, "mean_difference": -0.788, "mean_absolute_difference_as_percent_of_the_mean_size": 16.5, "mean_absolute_difference_in_changes_between_members_as_percent_of_their_mean_size": 6.0}, "RPBE against r²SCAN+rVV10": {"on_each_member's_sign": {"agree": 3, "disagree": 0}, "on_each_pair's_order": {"agree": 3, "disagree": 0}, "mean_difference": 0.361, "mean_absolute_difference_as_percent_of_the_mean_size": 7.6, "mean_absolute_difference_in_changes_between_members_as_percent_of_their_mean_size": 17.0}}}, {"quantity": "barrier for exchange with a surface atom, in eV", "methods_and_checks": ["Plane-wave PAW in the DFT code. Sites and paths were searched on a learned potential that was corrected to each member's first method, and were converged in every semilocal one, while any hybrid's values are single points. In an exchange the adatom takes a surface atom's place, and that atom becomes the adatom. On flat faces, mostly of metals, r²SCAN+rVV10's barriers have a median error of 26% against 87 measurements, which misses our mark of 20%."], "members": [{"member": "Al(110)", "note": "Its own record lists a doubt, and the adatom is only metastable on the surface. A rearranged structure has an adsorption energy of -5.51 eV in r²SCAN+rVV10.", "r²SCAN+rVV10": 0.532, "PBEsol": 0.444, "RPBE": 0.47}, {"member": "Al(111)", "r²SCAN+rVV10": 0.347, "PBEsol": 0.199, "RPBE": 0.255}], "agreement": {"margin": 0.02, "all methods": {"on_each_member's_sign": {"agree": 2, "disagree": 0}, "on_each_pair's_order": {"agree": 1, "disagree": 0}}, "PBEsol against r²SCAN+rVV10": {"on_each_member's_sign": {"agree": 2, "disagree": 0}, "on_each_pair's_order": {"agree": 1, "disagree": 0}, "mean_difference": -0.118, "mean_absolute_difference_as_percent_of_the_mean_size": 26.8, "mean_absolute_difference_in_changes_between_members_as_percent_of_their_mean_size": 32.4}, "RPBE against r²SCAN+rVV10": {"on_each_member's_sign": {"agree": 2, "disagree": 0}, "on_each_pair's_order": {"agree": 1, "disagree": 0}, "mean_difference": -0.077, "mean_absolute_difference_as_percent_of_the_mean_size": 17.5, "mean_absolute_difference_in_changes_between_members_as_percent_of_their_mean_size": 16.2}}}]}